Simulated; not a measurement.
{"formula": "LiNiPO4", "space_group": "Pnma", "property": "the optical frequencies, with the atoms that move in each", "method": {"name": "lattice dynamics at Γ, starting from the crystal as relaxed in AM05", "program": "VASP 6.6.1", "run_in": "AM05", "as_run": ["VASP calculated the vibrations at Γ from displacements in AM05, for the relaxed crystal, in its magnetic order."], "in_general": "The harmonic frequencies at the zone centre of the primitive cell are calculated in the ground state's own method and magnetic order, for a metal or an insulator. They leave out the longitudinal shift, anharmonicity and the rest of the zone, so they can't show that a crystal is stable. Against 15 or more crystals' measurements, r²SCAN's and HSE06's highest frequency was typically 2 or 3% off, more if soft. Our DFT code gives the force constants, or VASP the forces on displaced atoms, from which our own scripts take them. The scripts impose the crystal's symmetry and the acoustic sum rule, and find the modes."}, "notes": ["VASP calculated the vibrations at Γ from displacements in AM05, for the relaxed crystal, in its magnetic order."], "values": {"lowest_optical_vibration_at_Γ_in_cm⁻¹": 107, "highest_vibration_at_Γ_without_the_longitudinal_shift_in_cm⁻¹": 1084}, "structure": {"cell": {"a": 9.977, "b": 5.844, "c": 4.678}, "sites": [["Li", "4a", 0, 0, 0], ["Ni", "4c", 0.2262, 0.25, 0.4898], ["P", "4c", 0.4047, 0.25, 0.923], ["O", "4c", 0.0491, 0.25, 0.699], ["O", "4c", 0.4015, 0.25, 0.2499], ["O", "8d", 0.1681, 0.5405, 0.2804]], "relaxed_in": "AM05", "starting_structure": "a measured one from the Crystallography Open Database"}, "notes_on_the_results": {"notes": ["Optical vibrations at Γ in cm⁻¹, each with the element that has the largest share of its kinetic energy: 107 (52% Ni), 115 (58% Ni), 127 (42% O), 156 (54% O), 163 (67% Ni), 169 (60% Ni), 176 (90% O), 176 (44% O), 177 (40% O), 183 (78% Li), 188 (79% Ni), 189 (84% O), 193 (77% Ni), 196 (92% Ni), 208 (50% Li), 216 (43% O), 220 (44% O), 232 (42% O), 234 (82% O), 241 (56% O), 241 (63% O), 247 (69% O), 249 (62% Li), 251 (34% Li), 252 (85% Li), 254 (52% O), 254 (87% Li), 273 (44% O), 284 (68% Li), 288 (66% O), 291 (54% Ni), 291 (48% Ni), 298 (89% O), 308 (95% O), 311 (93% O), 314 (82% O), 316 (57% O), 330 (87% O), 338 (92% O), 347 (61% Li), 358 (58% Li), 393 (98% O), 412 (96% O), 414 (54% Li), 414 (59% Li), 429 (68% O), 435 (68% O), 441 (95% O), 444 (98% O), 470 (80% Li), 470 (80% O), 485 (65% Li), 488 (98% O), 505 (67% O), 506 (64% O), 530 (64% O), 536 (79% O), 537 (76% O), 547 (82% O), 547 (82% O), 552 (78% O), 593 (66% O), 593 (77% O), 604 (79% O), 606 (68% O), 889 (97% O), 892 (98% O), 893 (98% O), 894 (98% O), 909 (60% O), 916 (58% O), 917 (58% O), 924 (57% O), 978 (59% O), 982 (59% O), 985 (61% O), 1038 (57% O), 1041 (58% O), 1054 (58% O), 1061 (55% O), 1084 (56% O). In a polar crystal these are the transverse frequencies.", "Each element's frequency in cm⁻¹, if one of its atoms moved in every primitive cell, all in step, with the other atoms held, as a root mean square over sites and directions: Li 346, Ni 222, P 704 and O 570. The root mean square of all the frequencies at Γ, with the three acoustic ones as zero, is 530 cm⁻¹."]}, "run_times": {"this_calculation": ["VASP, AM05 forces in one displaced cell for Γ phonons, 28 runs (28 atoms, 80 k-points, spin-polarised): 7.7 to 16 min each on 16 vCPUs, summing to 5.6 h."]}}